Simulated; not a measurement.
{"formula": "MnPt2Al8", "space_group": "Immm", "property": "magnetic ground state among collinear orders", "method": {"name": "r²SCAN", "program": "dft", "known_error": "On metals of V to Ni other than oxides and halides in our tests, it told rightly whether a magnet has a net moment or is an antiferromagnet in 82 of 96, made strong magnets' net moments 14% too large on average, and gave moments to 13 of 22 that have no magnetic order. Its competing phases and elements may have used any of our builds. Put on one zero, their energies agreed within 0.13 meV per atom in nine of ten, but about one magnetic run in fifty ended in another state."}, "notes": ["The moments are spins alone, and a site's is that within a sphere whose radius is about 0.4 of its atom's shortest bond.", "The values with spin–orbit coupling rest on a further run, with no atom moved and the spins started along c. All the others leave it out.", "Plain r²SCAN's moments in the antiferromagnetic metals that we tested were about right where the measured ones are large, but 1 to 2 μB too high where those are about 2 μB or less. Plain r²SCAN also gives moments, small or large, to many metals that have no magnetic order."], "caution": "Some of these results are doubtful; see the notes after them.", "values": {"magnetic_order": "antiferromagnetic", "kind_of_order_is_decided_in_this_method": true, "net_moment_μB_per_formula_unit": 0.0, "site_moments_μB": {"Mn": [2.8, -2.8]}, "with_spin_orbit": {"sizes_of_spin_moments_μB": {"Mn": 2.82}}, "without_it_on_the_same_k_points": {"sizes_of_spin_moments_μB": {"Mn": 2.83}}, "list_of_orders": [{"order": "the ground state's order (spins opposed in all of the Mn–Mn pairs at 3.98 Å, half at 7.11 Å and none at 7.26 Å)", "energy_meV_per_magnetic_atom": -44}, {"order": "spins opposed in all of the Mn–Mn pairs at 3.98 Å, half at 7.11 Å and all at 7.26 Å", "energy_meV_per_magnetic_atom": -20}, {"order": "parallel spins", "energy_meV_per_magnetic_atom": 0}, {"order": "spins opposed in none of the Mn–Mn pairs at 3.98 Å, half at 7.11 Å and all at 7.26 Å", "energy_meV_per_magnetic_atom": 39}]}, "structure": {"cell": {"a": 3.998, "b": 7.242, "c": 11.546}, "sites": [["Mn", "2a", 0, 0, 0], ["Pt", "4i", 0, 0, 0.3119], ["Al", "4h", 0, 0.2046, 0.5], ["Al", "4j", 0.5, 0, 0.1495], ["Al", "8l", 0, 0.2723, 0.158]], "relaxed_in": "r²SCAN", "starting_structure": "a calculated one from the Alexandria database"}, "ground_state": {"method": "r²SCAN", "program": "dft", "energy_above_hull_meV_per_atom": 77}, "notes_on_the_results": {"notes": ["By their coarse meshes of k-points, the list's energies can be several meV off.", "Spins are opposed in all of the Mn–Mn pairs at 4.00 Å. The spins form alternating (101) layers, 3.8 Å apart.", "This is the lowest state found from six collinear starts. The list's distances and energies, per Mn, are from rougher runs with fewer k-points, on the structure relaxed from parallel spins. With the two compared states relaxed and with the full k-points, this state lies 43 meV per Mn below parallel spins. The list leaves out further states, from +47 up.", "In its magnetic order, a distortion strains the crystal by up to 0.3%, which is averaged out in the structure that is given."]}}